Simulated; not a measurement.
{"formula": "NaPO3NH3", "space_group": "P6_3", "property": "Pockels effect", "method": {"name": "r²SCAN perturbation theory for χ⁽²⁾, the Raman tensors, the Born charges and the vibrations at Γ, in a clamped cell at 0 K and at low optical frequency", "program": "The DFT code, with our own scripts for combining those by Veithen, Gonze and Ghosez's formula", "known_error": "In our tests on ten bulk crystals with gaps over 1.5 eV in r²SCAN, a main entry was typically 16% from the measured one and 0.6 to 1.3 times it, but three or four times off against films of AlN and GaN, and other entries were rougher."}, "notes": ["r is in Voigt's notation, with x along a and z along c. Symmetry gives the entries that aren't listed, and all change sign in the inverted crystal.", "Each largest value is over all polarisations of the light and directions of the field. The field's sense, which isn't given, is the one that makes r positive, and its parts' signs follow that.", "A field E changes the refractive index n by −n³rE/2.", "The groups that contain hydrogen are held in one orientation here. In a real crystal such groups often turn or are disordered, which can average their share of the effect away.", "The remaining notes are on the crystal's structure and ground state.", "The gap in r²SCAN is typically 20 to 30% too narrow, by our tests."], "values": {"largest_r_pm_per_V": 2.19, "largest_n3r_pm_per_V": 8.12, "largest_n3r_over_the_permittivity_along_the_field_pm_per_V": 1.59, "of_the_largest_r": {"light_polarised": "at θ = 47° from z, at any φ", "field": "at θ = 57° from z and at the light's φ", "electrons_part_pm_per_V": 0.44, "ions_part_pm_per_V": 1.74, "clamped_permittivity_along_the_field": 5.24, "vibrations_that_give_most": [{"frequency_cm-1": 377, "part_pm_per_V": 0.74, "kinetic_energy": "43% on O, 38% on N and 17% on H"}, {"frequency_cm-1": 495, "part_pm_per_V": 0.26, "kinetic_energy": "55% on O, 21% on N and 19% on P"}, {"frequency_cm-1": 3049, "part_pm_per_V": 0.26, "kinetic_energy": "91% on H"}]}, "of_the_largest_n3r_over_the_permittivity": {"light_polarised": "at θ = 50° from z, at any φ", "field": "at θ = 42° from z and at the light's φ", "refractive_index": 1.55, "r_pm_per_V": 2.12, "electrons_part_pm_per_V": 0.46, "ions_part_pm_per_V": 1.66, "clamped_permittivity_along_the_field": 4.95, "vibrations_that_give_most": [{"frequency_cm-1": 377, "part_pm_per_V": 0.59, "kinetic_energy": "43% on O, 38% on N and 17% on H"}, {"frequency_cm-1": 495, "part_pm_per_V": 0.33, "kinetic_energy": "55% on O, 21% on N and 19% on P"}]}, "r_pm_per_V": {"r51": 1.83, "r13": 1.38, "r33": 1.01, "r41": -0.01}, "electrons_parts_pm_per_V": {"r51": 0.29, "r13": 0.27, "r33": 0.49, "r41": 0.0}, "ions_parts_pm_per_V": {"r51": 1.54, "r13": 1.1, "r33": 0.52, "r41": -0.01}, "refractive_indices_for_light_polarised": {"across c": 1.564, "along c": 1.53}}, "structure": {"cell": {"a": 5.743, "c": 5.995}, "sites": [["Na", "2a", 0, 0, 0], ["P", "2b", "1/3", "2/3", 0.1901], ["O", "6c", 0.1495, 0.3739, 0.2485], ["N", "2b", "1/3", "2/3", 0.8923], ["H", "6c", 0.1549, 0.6473, 0.8314]], "relaxed_in": "r²SCAN", "starting_structure": "a calculated one from the Materials Project"}, "ground_state": {"method": "r²SCAN", "program": "dft", "energy_above_hull_meV_per_atom": 0, "magnetic_order": "none"}, "notes_on_the_results": {"notes": ["The electrons' response keeps r²SCAN's own gap, which is about 5.9 eV on its k-mesh, though a mesh can miss the band edges. The cell is clamped, as above its acoustic resonances, so the part that a piezoelectric strain adds is left out.", "The product n³r is largest for about the same light and field as r."]}, "run_times": {"this_property": ["r²SCAN DFPT Raman tensors and χ⁽²⁾ with their ground state (18 atoms, 3×3×3 k-mesh, 4×4×4 k-mesh for the density and further k-points of its own for the field's response): 18 s on 16 vCPUs (AMD EPYC).", "r²SCAN DFPT Γ-point phonons, permittivity and Born charges with their ground state (18 atoms, 4×4×4 k-mesh, further k-points of its own for the field's response): 21 s on 16 vCPUs (AMD EPYC).", "Together these used 10 vCPU-minutes."]}}